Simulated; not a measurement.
{"formula": "KNa2BiCl6", "space_group": "R3", "property": "refractive index and optical absorption", "method": {"name": "r²SCAN+rVV10 by independent particles, moved to HSE06's gap, without excitons, local fields, phonons or spin–orbit coupling", "program": "dft", "known_error": "In our tests on 54 crystals with direct gaps over 1.2 eV, it missed the refractive index measured below the gap by 3% on average, while Abbe numbers were about a quarter too high, and absorption near the edge was often only half the measured."}, "notes": ["If p, d or f levels of Bi form a band edge, spin–orbit coupling mixes them, which can shrink the spread between polarisations.", "The onsets share the error of HSE06's gap. In our tests on 56 compounds of Tl, Pb or Bi, HSE06 without spin–orbit coupling missed the measured gap by 0.5 eV on average, and was usually too wide.", "Coordinates of k are in the reciprocal axes of the conventional cell.", "The remaining notes are on the crystal's structure and ground state.", "Without spin–orbit coupling, the gap in r²SCAN+rVV10 of a compound of Pb, Bi or Po can be far wider than the real one, as it is in PbTe and Bi₂Te₃.", "With spin–orbit coupling a gap in r²SCAN+rVV10 is usually too narrow, so it needn't be nearer the real one than the gap without."], "caution": "Some of these results are doubtful; see the notes after them.", "structure": {"cell": {"a": 7.135, "c": 19.035}, "sites": [["K", "3a", 0, 0, 0], ["Na", "3a", 0, 0, 0.2017], ["Na", "3a", 0, 0, 0.7163], ["Bi", "3a", 0, 0, 0.5183], ["Cl", "9b", 0.0137, 0.3467, 0.7827], ["Cl", "9b", 0.0755, 0.718, 0.2772]], "relaxed_in": "r²SCAN+rVV10", "starting_structure": "a calculated one from the Alexandria database"}, "values": {"refractive_index_at_long_wavelengths": 1.78, "electronic_permittivity": 3.16, "refractive_index_at_589_nm": 1.82, "refractive_index_at_589_nm_by_polarisation": {"across c": 1.83, "along c": 1.81}, "birefringence_at_long_wavelengths": 0.012, "birefringence_at_589_nm": 0.013, "abbe_number": 24, "onset_of_direct_absorption_at_1_per_μm_eV": 5.13, "onset_above_band_gap_eV": 0.05, "onset_of_direct_absorption_at_10_per_μm_eV": 5.26, "direct_absorption_at_589_nm_per_μm": 0, "efficiency_of_an_ideal_solar_cell_0.5_μm_thick_by_direct_absorption_percent": 0.0}, "ground_state": {"method": "r²SCAN+rVV10", "program": "dft", "energy_above_hull_meV_per_atom": 23, "magnetic_order": "none"}, "notes_on_the_results": {"notes": ["Every transition is moved up by 0.58 eV, which makes the least direct gap 5.13 eV, as in HSE06. The band gap in HSE06 is 5.09 eV, and without phonons nothing is absorbed between the two.", "The transition across r²SCAN+rVV10's least direct gap, at the zone-boundary point k = (0, 0, 1.5), is allowed: its Kane energy 2|p|²/m is 1.22 eV, as a mean over polarisations (0.00 across c and 3.6 along c).", "Some polarisation reaches 1 per μm at 5.13 eV, and at 5.24 eV all of them do, a spread of 0.11 eV. By axis, it is first reached at 5.24 eV across c and 5.13 eV along c.", "Up to 12 eV, the mean ε₂, smoothed by 0.1 eV, has peaks of 7.4 at 5.5 eV, 7.5 at 6.7 eV, 1.3 at 8.4 eV and 3.6 at 10.8 eV.", "Spin–orbit coupling, which is left out, narrows the least direct gap by 1.12 eV, and may move the onsets by as much."]}, "run_times": {"this_property": ["HSE06 single point with band energies (10 atoms, 25 k-points, bands at 4 k-points): 27 s on 16 vCPUs (Intel Xeon).", "r²SCAN+rVV10 single point with independent-particle optics (10 atoms, 4×4×4 k-mesh, 93 bands, k·p interpolation between the k-points): 28 s on 4 vCPUs (AMD EPYC).", "r²SCAN+rVV10 single point with independent-particle optics (10 atoms, 4×4×4 k-mesh, 1 k-point for the optics, 28 empty bands): 31 s on 4 vCPUs (AMD EPYC).", "Together these used 11 vCPU-minutes."]}}